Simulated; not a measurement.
{"material": "amorphous Si₉₀P₁₀ oxide", "family": "silicate glasses and oxynitrides", "design": {"base": "Si", "second": "P", "second_percent": 10, "third": null, "third_percent": 0, "fourth": null, "fourth_percent": 0, "nitrogen": 0}, "nominal_atomic_percent": {"O": 67.21, "P": 3.28, "Si": 29.51}, "method": "One cell of this glass, which learned potentials quenched from the melt and DFT then relaxed. One cell's values scatter about the glass's. Springs kept the hot anions from pairing. So fast a quench leaves more disorder than a real glass has, and the composition may really crystallise or unmix. VASP then calculated the cells in r²SCAN+rVV10 at one k-point, without spin. A cell counts as relaxed if no force is over 0.15 eV/Å. A learned potential proposes how the ions follow a strain or a field, and directions in which it slides are pinned. That can leave one cell's modulus a fifth too high. The moduli are Voigt's averages, an upper bound. Neighbours are counted within 1.32 times the cation's usual distance to its three nearest anions, and their means are over the cations. The mean bond length averages each kind of bond's median. The formation energy is from the elements' crystals and molecules, whose runs had their own cutoff and k-meshes, with no correction. The electrons' responses are plain r²SCAN's. The spectrum is of independent electrons on a finer mesh, with the empty bands raised by HSE06's shift. Tauc's line is fitted where α is 30,000 to 200,000 per cm, and no gap is given where it ends well below the cells' lowest transitions. The index is at 633 nm, from ε∞ in a finite field, with that spectrum's dispersion.", "check_against_measurements": {"summary": "Against measurements on dense films and bulk glasses of oxides and oxynitrides, this method's mean error, and its root-mean-square error in a change, were: density 1% low and 5% (45 cases); Young's modulus 18% low and 21% (29 cases); index 1% high and 3% (34 cases); dielectric constant κ 3% low and 37% (76 cases); Tauc gap 13% low and 23% (31 cases, and 1 with no value). Over amorphous materials of all sorts, they were 1% high and 2% for 50 bond lengths, and 1% high and 13% for 53 coordination numbers. No formation energy or thermal conductivity was compared.", "properties": {"density": {"bar": "met", "least_change_taken_as_resolved": "12%"}, "Young's modulus": {"bar": "missed, with an error in a change of 21% (23% among films), against a bar of 11% and 64% for predicting no change", "least_change_taken_as_resolved": "26%"}, "refractive index": {"bar": "missed, with an error in a change of 4.1% among films, against a bar of 3.5% and 19% for predicting no change", "least_change_taken_as_resolved": "7%"}, "dielectric constant κ": {"bar": "missed, with an error in a change of 37% (45% among films), against a bar of 15% and 90% for predicting no change", "least_change_taken_as_resolved": "57%"}, "Tauc gap": {"bar": "missed, with an error in a change of 23%, against a bar of 9% and 39% for predicting no change", "least_change_taken_as_resolved": "26%"}, "mean bond length": {"bar": "missed, with an error in a change of 2.7% among films, against a bar of 2% and 22% for predicting no change", "least_change_taken_as_resolved": "4%"}, "mean coordination number": {"bar": "missed, with an error in a change of 13% (15% among films), against a bar of 10% and 69% for predicting no change", "least_change_taken_as_resolved": "17%"}}}, "atoms_in_the_cell": {"O": 65, "P": 2, "Si": 30}, "density_g_per_cm3": 2.136, "youngs_modulus_gpa": 69.293, "mean_coordination": 4.0, "mean_bond_length_angstrom": 1.615, "formation_energy_ev_per_atom": -2.94, "bulk_modulus_gpa": 37.652, "shear_modulus_gpa": 29.035, "failures": [], "structure_from_the_learned_potential": {"cubic_cell_side_angstrom": 11.462, "positions_angstrom": {"O": [[6.268, 6.381, 6.201], [0.16, 0.846, 7.314], [9.586, 0.901, 2.354], [4.523, 2.653, 10.481], [1.461, 5.698, 6.086], [1.39, 8.087, 7.241], [0.521, 5.374, 9.555], [9.001, 2.317, 10.824], [5.947, 9.527, 3.9], [2.266, 3.331, 9.504], [2.734, 6.446, 10.319], [9.199, 2.983, 3.869], [2.422, 7.899, 2.211], [10.622, 4.868, 5.066], [6.88, 3.45, 10.405], [8.092, 9.397, 5.34], [8.065, 5.296, 4.306], [11.255, 2.839, 8.975], [8.868, 4.026, 9.069], [2.796, 9.751, 0.599], [3.687, 7.081, 6.367], [3.671, 11.278, 5.448], [11.336, 1.504, 4.357], [7.244, 2.474, 7.559], [5.047, 5.34, 10.46], [4.66, 7.95, 11.061], [0.243, 10.078, 8.637], [8.804, 11.343, 0.069], [2.964, 0.766, 9.314], [6.091, 3.891, 5.669], [9.793, 0.33, 9.156], [0.41, 6.384, 0.525], [4.789, 0.277, 3.058], [6.268, 11.222, 5.877], [5.301, 9.677, 1.407], [2.519, 1.424, 3.758], [4.653, 10.515, 10.442], [1.88, 7.741, 4.6], [4.804, 1.836, 6.694], [1.119, 5.98, 2.984], [0.661, 2.25, 2.101], [2.294, 1.704, 0.152], [0.42, 3.518, 11.367], [0.468, 9.749, 2.008], [11.215, 0.971, 11.348], [10.518, 9.65, 4.326], [10.189, 5.09, 2.503], [7.186, 11.286, 2.217], [9.057, 0.384, 4.823], [9.272, 9.742, 2.044], [10.586, 7.6, 2.554], [0.732, 7.966, 9.862], [9.724, 2.617, 6.934], [4.924, 7.127, 8.564], [8.252, 4.822, 6.795], [2.642, 10.301, 3.249], [0.771, 3.347, 6.632], [8.783, 4.775, 0.018], [5.256, 3.934, 8.265], [2.74, 9.528, 8.986], [5.715, 8.773, 6.499], [4.646, 10.939, 7.866], [1.377, 3.697, 4.205], [9.89, 10.393, 6.847], [3.578, 6.077, 3.592]], "P": [[2.369, 6.849, 3.366], [8.414, 3.737, 10.538]], "Si": [[11.242, 2.397, 7.426], [8.691, 11.194, 1.67], [1.293, 8.885, 8.656], [10.595, 9.186, 2.761], [9.738, 0.879, 10.676], [1.115, 6.547, 10.512], [5.81, 3.035, 7.021], [7.145, 5.145, 5.657], [4.349, 9.436, 0.146], [0.68, 4.451, 5.454], [8.528, 3.459, 7.588], [11.258, 6.23, 2.039], [5.821, 10.552, 2.647], [10.723, 11.14, 7.991], [9.78, 1.473, 3.861], [3.037, 2.095, 10.225], [0.747, 3.814, 9.814], [2.113, 7.163, 6.129], [1.143, 2.218, 3.627], [6.508, 9.676, 5.417], [4.846, 0.239, 6.477], [4.325, 6.735, 10.053], [3.405, 0.102, 3.88], [9.409, 10.332, 5.316], [0.758, 2.066, 0.535], [3.721, 10.808, 9.157], [5.402, 3.879, 9.892], [2.056, 9.479, 2.009], [9.502, 4.585, 3.905], [5.165, 7.311, 6.946]]}}, "structure_relaxed_by_dft": {"cubic_cell_side_angstrom": 11.476, "positions_angstrom": {"O": [[6.27, 6.381, 6.215], [0.172, 0.853, 7.328], [9.592, 0.899, 2.358], [4.537, 2.655, 10.483], [1.463, 5.707, 6.079], [1.402, 8.09, 7.259], [0.519, 5.388, 9.569], [8.984, 2.299, 10.81], [5.957, 9.536, 3.905], [2.268, 3.342, 9.522], [2.733, 6.455, 10.326], [9.205, 2.989, 3.875], [2.41, 7.909, 2.216], [10.633, 4.868, 5.075], [6.899, 3.488, 10.42], [8.103, 9.413, 5.348], [8.073, 5.304, 4.309], [11.272, 2.85, 8.989], [8.876, 4.019, 9.073], [2.793, 9.762, 0.599], [3.689, 7.089, 6.366], [3.673, 11.278, 5.464], [11.339, 1.504, 4.364], [7.253, 2.469, 7.559], [5.043, 5.35, 10.469], [4.651, 7.97, 11.065], [0.251, 10.092, 8.635], [8.817, 11.348, 0.072], [2.969, 0.774, 9.318], [6.099, 3.891, 5.671], [9.815, 0.331, 9.165], [0.416, 6.398, 0.531], [4.795, 0.274, 3.079], [6.274, 11.233, 5.884], [5.291, 9.694, 1.416], [2.51, 1.409, 3.779], [4.653, 10.539, 10.46], [1.873, 7.752, 4.603], [4.811, 1.834, 6.699], [1.13, 5.987, 2.991], [0.665, 2.234, 2.107], [2.296, 1.71, 0.147], [0.424, 3.53, 11.39], [0.469, 9.77, 2.017], [11.221, 0.984, 11.362], [10.533, 9.677, 4.336], [10.209, 5.098, 2.513], [7.194, 11.29, 2.221], [9.051, 0.389, 4.826], [9.288, 9.751, 2.055], [10.624, 7.612, 2.58], [0.741, 7.984, 9.879], [9.743, 2.619, 6.94], [4.92, 7.137, 8.57], [8.254, 4.815, 6.795], [2.657, 10.301, 3.254], [0.776, 3.354, 6.641], [8.848, 4.748, 0.011], [5.275, 3.937, 8.275], [2.748, 9.546, 8.999], [5.722, 8.778, 6.5], [4.658, 10.953, 7.881], [1.371, 3.694, 4.206], [9.902, 10.425, 6.853], [3.586, 6.11, 3.597]], "P": [[2.369, 6.864, 3.372], [8.436, 3.731, 10.542]], "Si": [[11.263, 2.405, 7.439], [8.701, 11.202, 1.674], [1.3, 8.901, 8.669], [10.613, 9.202, 2.774], [9.746, 0.872, 10.688], [1.113, 6.562, 10.528], [5.816, 3.034, 7.025], [7.148, 5.151, 5.657], [4.349, 9.454, 0.146], [0.68, 4.454, 5.458], [8.539, 3.453, 7.589], [11.279, 6.237, 2.046], [5.827, 10.564, 2.654], [10.745, 11.159, 7.998], [9.781, 1.476, 3.865], [3.044, 2.101, 10.235], [0.747, 3.826, 9.833], [2.114, 7.172, 6.134], [1.139, 2.211, 3.635], [6.516, 9.687, 5.423], [4.851, 0.235, 6.488], [4.323, 6.747, 10.06], [3.407, 0.094, 3.895], [9.417, 10.355, 5.324], [0.759, 2.072, 0.537], [3.727, 10.827, 9.168], [5.414, 3.889, 9.904], [2.058, 9.491, 2.012], [9.512, 4.592, 3.911], [5.166, 7.319, 6.951]]}}, "run_times": ["melt and quench on the learned potential PET-MAD-S 1.6 (with VASP's single points, to correct its pressure), 6 runs (97 to 101 atoms): 4,545 to 7,631 s each on 4 vCPUs (AMD EPYC).", "r²SCAN+rVV10 relaxation in VASP, 6 runs (97 to 101 atoms): 216 to 475 s each on 16 vCPUs (AMD EPYC, Intel Xeon).", "r²SCAN response to a field in VASP, 4 runs (97 to 101 atoms): 629 to 1,454 s each on 16 vCPUs (AMD EPYC, Intel Xeon).", "r²SCAN response to a field in VASP (again, by damped steps, as the Born charges had missed their sum rule), 2 runs (97 to 101 atoms): 1,678 to 1,709 s each on 16 vCPUs (AMD EPYC).", "r²SCAN+rVV10 force constants in VASP, 4 runs (97 to 101 atoms): 561 to 682 s each on 16 vCPUs (AMD EPYC).", "r²SCAN+rVV10 elastic constants in VASP, 6 runs (97 to 101 atoms): 649 to 1,485 s each on 16 vCPUs (AMD EPYC, Intel Xeon).", "HSE06 levels in VASP, 4 runs (97 to 101 atoms): 145 to 204 s each on 16 vCPUs (AMD EPYC).", "r²SCAN optical spectrum in VASP, 4 runs (97 to 101 atoms): 343 to 603 s each on 16 vCPUs (AMD EPYC, Intel Xeon)."]}